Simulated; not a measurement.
{"series": "on several surfaces: first Zr(NEtMe)₄ binds at X–H and loses NEtMe as HNEtMe; and in this step NH₃ replaces the grafted group's NEtMe with NH₂, releasing HNEtMe", "what_changes": "the surface", "about": "These values are gathered from the members' own records, and the series may have further members that aren't given here. A pair of members is compared in the methods that have both. The methods disagree on it if two put it in opposite orders, each by more than any stated margin, and it's otherwise too close to tell if one is within that margin. Signs are counted likewise. A percentage is null where the mean size is within the margin. Agreement between methods doesn't show that they're right.", "quantities": [{"quantity": "the barrier from the lowest earlier minimum on the surface to the saddle, in eV", "methods_and_checks": [{"for": ["α-cristobalite SiO₂(101) with 4.9 single silanols per nm²"], "about": "Plane-wave PAW DFT on slabs in the DFT code, with no zero-point terms. A learned potential proposed the structures, r²SCAN+rVV10 converged them, and any other method is a single point on those. This sort of step missed our check against measurements. Against 4 measured apparent activation energies, of silanes with silica's OH and of water with Al–CH₃, with zero-point terms added, r²SCAN+rVV10 was off by 0.27 eV on average (31% of their mean size), and too low in 2. On the same structures the error was 0.26 eV (30%) in HSE06-D3(BJ), 0.28 eV (33%) in rev-vdW-DF2, 0.48 eV (56%) in RPBE. Of 5 differences over 0.3 eV between those cases, r²SCAN+rVV10 had the right sign in 3, and was off by 0.45 eV (55%) on average. One reference was measured in supercritical CO₂, and one is our slope through two measured rates. No barrier of a metal precursor, or on a nitride, was checked. As a rough test of energies, one molecule's ligand exchanges in r²SCAN+rVV10 released this share of a whole cycle's measured heat, which includes the film's condensation: 72% for Al₂O₃. RPBE has no dispersion term, so can put a state that dispersion binds, as it does a large adsorbed molecule, far too high. The methods' agreement is therefore also counted without it."}, {"for": ["β-Si₃N₄(0001) with 6.0 NH₂ and 6.0 NH per nm²"], "about": "Plane-wave PAW DFT on slabs in the DFT code, with no zero-point terms. A learned potential proposed the structures, r²SCAN+rVV10 converged them, and any other method is a single point on those. This sort of step missed our check against measurements. Against 4 measured apparent activation energies, of silanes with silica's OH and of water with Al–CH₃, with zero-point terms added, r²SCAN+rVV10 was off by 0.27 eV on average (31% of their mean size), and too low in 2. On the same structures the error was 0.26 eV (30%) in HSE06-D3(BJ), 0.28 eV (33%) in rev-vdW-DF2, 0.48 eV (56%) in RPBE. Of 5 differences over 0.3 eV between those cases, r²SCAN+rVV10 had the right sign in 3, and was off by 0.45 eV (55%) on average. One reference was measured in supercritical CO₂, and one is our slope through two measured rates. No barrier of a metal precursor, or on a nitride, was checked. As a rough test of energies, one molecule's ligand exchanges in r²SCAN+rVV10 released this share of a whole cycle's measured heat, which includes the film's condensation: 72% for Al₂O₃. RPBE has no dispersion term, so can put a state that dispersion binds, as it does a large adsorbed molecule, far too high. The methods' agreement is therefore also counted without it. A value “on a cluster” is a hybrid's on the slab, corrected to the named method on a cluster that is cut from it, and so isn't independent of that hybrid's."}], "members": [{"member": "α-cristobalite SiO₂(101) with 4.9 single silanols per nm²", "note": "Its own record lists a doubt. Its largest rise ends at a product far above its lowest.", "r²SCAN+rVV10": 0.57, "HSE06-D3(BJ)": 0.56, "rev-vdW-DF2": 0.59, "RPBE": 0.4, "ωB97M-V": 0.54}, {"member": "β-Si₃N₄(0001) with 6.0 NH₂ and 6.0 NH per nm²", "r²SCAN+rVV10": 0.93, "CCSD(T) on a cluster": 1.05, "HSE06-D3(BJ)": 0.93, "rev-vdW-DF2": 0.88, "RPBE": 0.83, "ωB97M-V": 1.05}], "agreement": {"margin": 0.03, "all methods but RPBE and CCSD(T) on a cluster": {"on_each_member's_sign": {"agree": 2, "disagree": 0}, "on_each_pair's_order": {"agree": 1, "disagree": 0}}, "all methods": {"on_each_member's_sign": {"agree": 2, "disagree": 0}, "on_each_pair's_order": {"agree": 1, "disagree": 0}}, "HSE06-D3(BJ) against r²SCAN+rVV10": {"on_each_member's_sign": {"agree": 2, "disagree": 0}, "on_each_pair's_order": {"agree": 1, "disagree": 0}, "mean_difference": -0.005, "mean_absolute_difference_as_percent_of_the_mean_size": 0.7, "mean_absolute_difference_in_changes_between_members_as_percent_of_their_mean_size": 2.8}, "rev-vdW-DF2 against r²SCAN+rVV10": {"on_each_member's_sign": {"agree": 2, "disagree": 0}, "on_each_pair's_order": {"agree": 1, "disagree": 0}, "mean_difference": -0.015, "mean_absolute_difference_as_percent_of_the_mean_size": 4.7, "mean_absolute_difference_in_changes_between_members_as_percent_of_their_mean_size": 19.4}, "ωB97M-V against r²SCAN+rVV10": {"on_each_member's_sign": {"agree": 2, "disagree": 0}, "on_each_pair's_order": {"agree": 1, "disagree": 0}, "mean_difference": 0.045, "mean_absolute_difference_as_percent_of_the_mean_size": 10.0, "mean_absolute_difference_in_changes_between_members_as_percent_of_their_mean_size": 41.7}, "RPBE against r²SCAN+rVV10": {"on_each_member's_sign": {"agree": 2, "disagree": 0}, "on_each_pair's_order": {"agree": 1, "disagree": 0}, "mean_difference": -0.135, "mean_absolute_difference_as_percent_of_the_mean_size": 18.0, "mean_absolute_difference_in_changes_between_members_as_percent_of_their_mean_size": 19.4}}}, {"quantity": "the largest rise on the whole way from the reactants to the products, any desorption included, in eV", "methods_and_checks": [{"for": ["α-cristobalite SiO₂(101) with 4.9 single silanols per nm²"], "about": "Plane-wave PAW DFT on slabs in the DFT code, with no zero-point terms. A learned potential proposed the structures, r²SCAN+rVV10 converged them, and any other method is a single point on those. This sort of step missed our check against measurements. Against 4 measured apparent activation energies, of silanes with silica's OH and of water with Al–CH₃, with zero-point terms added, r²SCAN+rVV10 was off by 0.27 eV on average (31% of their mean size), and too low in 2. On the same structures the error was 0.26 eV (30%) in HSE06-D3(BJ), 0.28 eV (33%) in rev-vdW-DF2, 0.48 eV (56%) in RPBE. Of 5 differences over 0.3 eV between those cases, r²SCAN+rVV10 had the right sign in 3, and was off by 0.45 eV (55%) on average. One reference was measured in supercritical CO₂, and one is our slope through two measured rates. No barrier of a metal precursor, or on a nitride, was checked. As a rough test of energies, one molecule's ligand exchanges in r²SCAN+rVV10 released this share of a whole cycle's measured heat, which includes the film's condensation: 72% for Al₂O₃. RPBE has no dispersion term, so can put a state that dispersion binds, as it does a large adsorbed molecule, far too high. The methods' agreement is therefore also counted without it."}, {"for": ["β-Si₃N₄(0001) with 6.0 NH₂ and 6.0 NH per nm²"], "about": "Plane-wave PAW DFT on slabs in the DFT code, with no zero-point terms. A learned potential proposed the structures, r²SCAN+rVV10 converged them, and any other method is a single point on those. This sort of step missed our check against measurements. Against 4 measured apparent activation energies, of silanes with silica's OH and of water with Al–CH₃, with zero-point terms added, r²SCAN+rVV10 was off by 0.27 eV on average (31% of their mean size), and too low in 2. On the same structures the error was 0.26 eV (30%) in HSE06-D3(BJ), 0.28 eV (33%) in rev-vdW-DF2, 0.48 eV (56%) in RPBE. Of 5 differences over 0.3 eV between those cases, r²SCAN+rVV10 had the right sign in 3, and was off by 0.45 eV (55%) on average. One reference was measured in supercritical CO₂, and one is our slope through two measured rates. No barrier of a metal precursor, or on a nitride, was checked. As a rough test of energies, one molecule's ligand exchanges in r²SCAN+rVV10 released this share of a whole cycle's measured heat, which includes the film's condensation: 72% for Al₂O₃. RPBE has no dispersion term, so can put a state that dispersion binds, as it does a large adsorbed molecule, far too high. The methods' agreement is therefore also counted without it. A value “on a cluster” is a hybrid's on the slab, corrected to the named method on a cluster that is cut from it, and so isn't independent of that hybrid's."}], "members": [{"member": "α-cristobalite SiO₂(101) with 4.9 single silanols per nm²", "note": "Its own record lists a doubt. Its largest rise ends at a product far above its lowest.", "r²SCAN+rVV10": 1.42, "HSE06-D3(BJ)": 1.21, "rev-vdW-DF2": 1.28, "RPBE": 0.4, "ωB97M-V": 1.3}, {"member": "β-Si₃N₄(0001) with 6.0 NH₂ and 6.0 NH per nm²", "r²SCAN+rVV10": 0.93, "CCSD(T) on a cluster": 1.05, "HSE06-D3(BJ)": 0.93, "rev-vdW-DF2": 0.88, "RPBE": 0.83, "ωB97M-V": 1.05}], "agreement": {"margin": 0.03, "all methods but RPBE and CCSD(T) on a cluster": {"on_each_member's_sign": {"agree": 2, "disagree": 0}, "on_each_pair's_order": {"agree": 1, "disagree": 0}}, "all methods": {"on_each_member's_sign": {"agree": 2, "disagree": 0}, "on_each_pair's_order": {"agree": 0, "disagree": 1}}, "HSE06-D3(BJ) against r²SCAN+rVV10": {"on_each_member's_sign": {"agree": 2, "disagree": 0}, "on_each_pair's_order": {"agree": 1, "disagree": 0}, "mean_difference": -0.105, "mean_absolute_difference_as_percent_of_the_mean_size": 8.9, "mean_absolute_difference_in_changes_between_members_as_percent_of_their_mean_size": 42.9}, "rev-vdW-DF2 against r²SCAN+rVV10": {"on_each_member's_sign": {"agree": 2, "disagree": 0}, "on_each_pair's_order": {"agree": 1, "disagree": 0}, "mean_difference": -0.095, "mean_absolute_difference_as_percent_of_the_mean_size": 8.1, "mean_absolute_difference_in_changes_between_members_as_percent_of_their_mean_size": 18.4}, "ωB97M-V against r²SCAN+rVV10": {"on_each_member's_sign": {"agree": 2, "disagree": 0}, "on_each_pair's_order": {"agree": 1, "disagree": 0}, "mean_difference": 0.0, "mean_absolute_difference_as_percent_of_the_mean_size": 10.2, "mean_absolute_difference_in_changes_between_members_as_percent_of_their_mean_size": 49.0}, "RPBE against r²SCAN+rVV10": {"on_each_member's_sign": {"agree": 2, "disagree": 0}, "on_each_pair's_order": {"agree": 0, "disagree": 1}, "mean_difference": -0.56, "mean_absolute_difference_as_percent_of_the_mean_size": 47.7, "mean_absolute_difference_in_changes_between_members_as_percent_of_their_mean_size": 187.8}}}, {"quantity": "the saddle's energy from the gas, in eV"}, {"quantity": "the adsorption energy, in eV", "methods_and_checks": [{"for": ["α-cristobalite SiO₂(101) with 4.9 single silanols per nm²"], "about": "Plane-wave PAW DFT on slabs in the DFT code, with no zero-point terms. A learned potential proposed the structures, r²SCAN+rVV10 converged them, and any other method is a single point on those. This sort of step missed our check against measurements. Against 4 measured apparent activation energies, of silanes with silica's OH and of water with Al–CH₃, with zero-point terms added, r²SCAN+rVV10 was off by 0.27 eV on average (31% of their mean size), and too low in 2. On the same structures the error was 0.26 eV (30%) in HSE06-D3(BJ), 0.28 eV (33%) in rev-vdW-DF2, 0.48 eV (56%) in RPBE. Of 5 differences over 0.3 eV between those cases, r²SCAN+rVV10 had the right sign in 3, and was off by 0.45 eV (55%) on average. One reference was measured in supercritical CO₂, and one is our slope through two measured rates. No barrier of a metal precursor, or on a nitride, was checked. As a rough test of energies, one molecule's ligand exchanges in r²SCAN+rVV10 released this share of a whole cycle's measured heat, which includes the film's condensation: 72% for Al₂O₃. RPBE has no dispersion term, so can put a state that dispersion binds, as it does a large adsorbed molecule, far too high. The methods' agreement is therefore also counted without it."}, {"for": ["β-Si₃N₄(0001) with 6.0 NH₂ and 6.0 NH per nm²"], "about": "Plane-wave PAW DFT on slabs in the DFT code, with no zero-point terms. A learned potential proposed the structures, r²SCAN+rVV10 converged them, and any other method is a single point on those. This sort of step missed our check against measurements. Against 4 measured apparent activation energies, of silanes with silica's OH and of water with Al–CH₃, with zero-point terms added, r²SCAN+rVV10 was off by 0.27 eV on average (31% of their mean size), and too low in 2. On the same structures the error was 0.26 eV (30%) in HSE06-D3(BJ), 0.28 eV (33%) in rev-vdW-DF2, 0.48 eV (56%) in RPBE. Of 5 differences over 0.3 eV between those cases, r²SCAN+rVV10 had the right sign in 3, and was off by 0.45 eV (55%) on average. One reference was measured in supercritical CO₂, and one is our slope through two measured rates. No barrier of a metal precursor, or on a nitride, was checked. As a rough test of energies, one molecule's ligand exchanges in r²SCAN+rVV10 released this share of a whole cycle's measured heat, which includes the film's condensation: 72% for Al₂O₃. RPBE has no dispersion term, so can put a state that dispersion binds, as it does a large adsorbed molecule, far too high. The methods' agreement is therefore also counted without it. A value “on a cluster” is a hybrid's on the slab, corrected to the named method on a cluster that is cut from it, and so isn't independent of that hybrid's."}], "members": [{"member": "α-cristobalite SiO₂(101) with 4.9 single silanols per nm²", "note": "Its own record lists a doubt. Its largest rise ends at a product far above its lowest.", "r²SCAN+rVV10": -0.81, "HSE06-D3(BJ)": -0.76, "rev-vdW-DF2": -0.75, "RPBE": -0.21, "ωB97M-V": -0.7}, {"member": "β-Si₃N₄(0001) with 6.0 NH₂ and 6.0 NH per nm²", "note": "In its adsorbed state a bond of the surface's own has already changed.", "r²SCAN+rVV10": -0.69, "CCSD(T) on a cluster": -0.61, "HSE06-D3(BJ)": -0.69, "rev-vdW-DF2": -0.63, "RPBE": -0.34, "ωB97M-V": -0.62}], "agreement": {"margin": 0.03, "all methods but RPBE and CCSD(T) on a cluster": {"on_each_member's_sign": {"agree": 2, "disagree": 0}, "on_each_pair's_order": {"agree": 1, "disagree": 0}}, "all methods": {"on_each_member's_sign": {"agree": 2, "disagree": 0}, "on_each_pair's_order": {"agree": 0, "disagree": 1}}, "HSE06-D3(BJ) against r²SCAN+rVV10": {"on_each_member's_sign": {"agree": 2, "disagree": 0}, "on_each_pair's_order": {"agree": 1, "disagree": 0}, "mean_difference": 0.025, "mean_absolute_difference_as_percent_of_the_mean_size": 3.3, "mean_absolute_difference_in_changes_between_members_as_percent_of_their_mean_size": 41.7}, "rev-vdW-DF2 against r²SCAN+rVV10": {"on_each_member's_sign": {"agree": 2, "disagree": 0}, "on_each_pair's_order": {"agree": 1, "disagree": 0}, "mean_difference": 0.06, "mean_absolute_difference_as_percent_of_the_mean_size": 8.0, "mean_absolute_difference_in_changes_between_members_as_percent_of_their_mean_size": 0.0}, "ωB97M-V against r²SCAN+rVV10": {"on_each_member's_sign": {"agree": 2, "disagree": 0}, "on_each_pair's_order": {"agree": 1, "disagree": 0}, "mean_difference": 0.09, "mean_absolute_difference_as_percent_of_the_mean_size": 12.0, "mean_absolute_difference_in_changes_between_members_as_percent_of_their_mean_size": 33.3}, "RPBE against r²SCAN+rVV10": {"on_each_member's_sign": {"agree": 2, "disagree": 0}, "on_each_pair's_order": {"agree": 0, "disagree": 1}, "mean_difference": 0.475, "mean_absolute_difference_as_percent_of_the_mean_size": 63.3, "mean_absolute_difference_in_changes_between_members_as_percent_of_their_mean_size": 208.3}}}, {"quantity": "the reaction energy, in eV"}]}